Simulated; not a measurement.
{"formula": "La3Mg2Pd3In", "space_group": "Amm2", "property": "optical response and colour of a metal", "method": {"name": "r²SCAN", "program": "dft", "known_error": "In our tests on 21 metals, its reflectance near 633 nm missed the measured one by 4 percentage points in the median, but by 19 to 28 in copper, TiN and AuAl₂, and in an earlier test by 38 in VN."}, "notes": ["The spectrum is that of independent particles, without local fields or spin–orbit coupling. The free electrons' damping isn't calculated, but taken as 0.1 eV. The transitions between bands are smeared by 0.1 eV, and their lifetimes, which would smooth peaks and dips, are left out.", "A reflectance is a flat surface's at normal incidence, and the colour is that of its mirror reflection in daylight. They and ε are means over polarisations. The film is free-standing and has that mean ε, and the sunlight is AM1.5G. The sphere is far smaller than the wavelength, and a value for a range is a mean over photon energy.", "r²SCAN misplaces the f levels of La, so the transitions from or to them are unreliable.", "The lowest plasmon is taken as the first energy at which ε₁ rises through zero with an ε₂ under 2, or under 5 if that zero is sharp. The strongest peak of energy loss can lie far higher. Over 8 eV ε₁ often grazes zero, so the plasmon can be many eV wide, and another zero could have counted. Its energy hasn't been tested against measurement."], "values": {"unscreened_plasma_energy_of_free_electrons_eV": 3.11, "least_unscreened_plasma_energy_over_polarisations_eV": 2.32, "polarisation_of_plasmon_and_onset": "along a", "lowest_plasmon_eV": 10.64, "interband_onset_eV": null, "reflectance_percent": {"450 nm": 43, "550 nm": 54, "633 nm": 60, "650 nm": 61}, "permittivity_at_633_nm": {"ε1": -7.0, "ε2": 16}, "interband_ε2": {"0.5 eV": 88, "0.75 eV": 50, "1 eV": 34, "1.25 eV": 23, "1.5 eV": 20, "2 eV": 15, "3 eV": 9.6, "5 eV": 6.1}, "plasmonic_quality_−ε1/ε2_at_633_nm": 0.44, "colour_CIELAB": {"L*": 79, "a*": 1, "b*": 12, "C*": 12}, "sunlight_absorbed_by_an_opaque_piece_percent": 40, "daylight_through_a_10_nm_film_percent": 34, "width_of_hyperbolic_range_eV": 0.0, "absorption_of_a_small_sphere_in_water_um2_per_um3": {"400 to 700 nm": 23, "700 to 1350 nm": 6.0}, "mean_interband_ε2_from_800_to_2500_nm": 39}, "structure": {"cell": {"a": 4.165, "b": 13.459, "c": 7.755}, "sites": [["La", "2a", 0, 0, 0], ["La", "4d", 0, 0.206, 0.3658], ["Mg", "4e", 0.5, 0.1172, 0.6933], ["Pd", "2a", 0, 0, 0.587], ["Pd", "4e", 0.5, 0.1668, 0.0761], ["In", "2b", 0.5, 0, 0.3418]], "relaxed_in": "r²SCAN", "starting_structure": "a calculated one, made by putting other elements into a structure from the Materials Project or the Crystallography Open Database and relaxing it with the learned potential PET-OMat"}, "ground_state": {"method": "r²SCAN", "program": "dft", "energy_above_hull_meV_per_atom": 1, "magnetic_order": "none"}, "notes_on_the_results": {"notes": ["The free electrons' plasma energy is 3.11 eV (4.0 along a, 2.7 along b and 2.3 along c). The plasmon is given for light polarised along a, where the crystal conducts best. That polarisation's ε₁ first rises through zero at 2.62 eV, but with an ε₂ of 10 that is too damped to count as a plasmon. The lowest zero that is sharp, or has little loss, is the plasmon at 10.64 eV.", "For light polarised along a, the ε₂ of the transitions between bands is already over 1 at 0.3 eV, the lowest energy that is looked at, so no onset is given. A clear window, in which it stays under 1 just above the plasmon, is looked for only where the plasmon lies under 5 eV.", "At 633 nm, depending on the polarisation, it reflects 59% along a, 60% along b and 62% along c, a contrast of 4 points by the unrounded values.", "The absorption of a small sphere of it in water has no strong, clear peak between 0.5 and 5 eV, but rises to 81 μm² per μm³ by 5 eV. The sphere's plasmon needs ε₁ near −3.5 and a small ε₂.", "From 2.63 eV to 3.43 eV, ε₁ is negative for one polarisation and positive for another, and that is the widest of several such stretches. But to count as hyperbolic it has to be larger in size than ε₂ in both, and no such range is 0.05 eV wide. Within that stretch it comes nearest at 3.32 eV, where ε is 1.8 + 12i along a, −0.03 + 9.4i along b and −1.4 + 10i along c."]}, "run_times": {"this_property": ["r²SCAN single point with independent-particle optics (9 atoms, 288 k-points, 72-point k-mesh for the optics, 174 bands, k·p interpolation between the k-points): 2.2 min on 4 vCPUs (AMD EPYC)."]}}